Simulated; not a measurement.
{"formula": "La5Pt2Ag", "space_group": "I4/mcm", "property": "magnetic moments under pressure", "method": {"name": "r²SCAN, from cells of slightly less and more volume with the shape and atoms relaxed, at 0 K", "program": "dft", "known_error": "In our tests of r²SCAN on three strongly magnetic metals, the net moment's fall with pressure was within 12% of the measured one in two of them, but three times too small in YFe₂, and in 29 crystals whose d ln m/d ln V was 1 or more, another meta-GGA found no magnetic order in half, and typically differed by a factor of two in the rest."}, "notes": ["The values leave out spin–orbit coupling."], "caution": "Some of these results are doubtful; see the notes after them.", "values": {"log_moment_slope_with_log_volume": null, "hydrostatic_bulk_modulus_GPa": 44.8}, "structure": {"cell": {"a": 8.198, "c": 13.948}, "sites": [["La", "4c", 0, 0, 0], ["La", "16l", 0.1594, 0.6594, 0.1377], ["Pt", "8h", 0.3637, 0.8637, 0], ["Ag", "4a", 0, 0, 0.25]], "relaxed_in": "r²SCAN", "starting_structure": "a calculated one from the Alexandria database"}, "ground_state": {"method": "r²SCAN", "program": "dft", "energy_above_hull_meV_per_atom": 36, "magnetic_order": "ferromagnetic"}, "notes_on_the_results": {"notes": ["With 2% less and more volume (steps of 0.02 in ln V), and the shape and atoms relaxed, in the same magnetic order, the pressure changes by +0.93 and −0.86 GPa, which is a bulk modulus of 44.8 GPa. Each 1% of volume changes a by 0.22% and c by 0.57%.", "The integral of the spin density's size, which is 0.20 μB per atom, changes by −0.08% when squeezed and by −1.46% when stretched. Those make no single slope, as where the spin state changes. The squeezed side alone gives a d ln m/d ln V of 0.04 and the stretched side −0.73, and neither counts as a result.", "The remaining notes are on the crystal's structure and ground state.", "DFT often gives a metal weak moments that the real one lacks, so this one's may not be real."]}, "run_times": {"this_property": ["r²SCAN relaxation in a fixed cell, 7 runs (16 atoms, 200 k-points, spin-polarised): from 41 s to 2.1 min (both of those: 3 steps) on 16 vCPUs, summing to 10 min."]}}